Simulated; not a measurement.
{"formula": "TlNdS2", "space_group": "R-3m", "property": "point defect", "of": {"defect": "interstitial H"}, "method": {"name": "r²SCAN+rVV10 supercell at one k-point, searched from several starting structures in PBEsol, corrected for its size, and set against HSE06's band edges", "program": "VASP 6.6.1, with our DFT code for the band edges and the permittivity, and pydefect 0.10.1 for the correction", "known_error": "Hydrogen's levels were 0.07 eV from measured ones on average in eight semiconductors; formation energies were 0.5 eV off for Schottky and Frenkel pairs, nearly all in halides, and a like calculation of neutral oxygen vacancies was 0.8 eV off."}, "notes": ["Charges from +1 to −1 were calculated, in a supercell of 48 atoms whose images lie 11.4 Å apart. There, at one mean-value k-point, away from Γ, VASP relaxed eleven defect structures with PBEsol, and then, with r²SCAN+rVV10, the best at each charge that the defect held. A relaxation stops, often at its first step in the second functional, once it is predicted to gain under 4 meV more in the first or 8 meV in the second, and that gain is counted. One that runs out of steps may have up to 50 meV left. The size correction (after Kumagai and Oba) uses a static permittivity of 20 to 27 by axis.", "H₂ is taken as no richer than at 1000 K and 1 bar, and all else is at 0 K. Steam and hydrogen's other gaseous compounds are counted only as solids at 0 K, so in a crystal that hydrogen reduces easily the true formation energy is higher.", "Only its likeliest places were calculated, so a lower one may have been missed. Only the nearest neighbours are listed, so longer bonds may be left out.", "The remaining notes are on the crystal's structure and ground state.", "Nd is calculated as trivalent, with its 4f electrons held in the core, so their moment and levels are left out. Its PAW file is pslibrary's, regenerated with an added f projector that was set by agreement with VASP.", "The gap in r²SCAN+rVV10 is typically 20 to 30% too narrow, by our tests.", "The ground state's values with spin–orbit coupling are our DFT code's without it, plus the changes that VASP finds in r²SCAN, since our DFT code can't add it with our PAW files that hold 4f electrons in the core."], "caution": "Some of these results are doubtful; see the notes after them.", "structure": {"cell": {"a": 4.145, "c": 22.288}, "sites": [["Tl", "3a", 0, 0, 0], ["Nd", "3b", 0, 0, 0.5], ["S", "6c", 0, 0, 0.2358]], "relaxed_in": "r²SCAN+rVV10", "starting_structure": "a calculated one from the Materials Project"}, "values": {"host_band_gap_eV": 2.16, "stable_charges": [1, -1], "transition_levels": [{"charges": "+1/-1", "above_valence_band_eV": 0.82, "below_conduction_band_eV": 1.33}], "formation_energy_with_fermi_level_at_valence_band_top_eV": {"+1": 0.92, "-1": 2.56}, "formation_energy_with_fermi_level_in_mid_gap_eV": 1.49, "growth_for_these_energies": {"favours_the_defect": "most", "chemical_potentials_from_elements_at_0_K_eV": {"H": -0.71}, "in_equilibrium_with": ["H₂ gas at 1000 K and 1 bar"]}}, "ground_state": {"method": "r²SCAN+rVV10", "program": "our DFT code", "energy_above_hull_meV_per_atom": 0, "magnetic_order_without_4f_moments": "none"}, "notes_on_the_results": {"notes": ["Aligned by the mean electrostatic potential, HSE06's valence-band top lies 0.19 eV below r²SCAN+rVV10's, and its conduction-band bottom 0.20 eV above r²SCAN+rVV10's, whose gap is 1.76 eV with the supercell's settings. These values leave out spin–orbit coupling, which hardly changes the ground state's gap. The 4f electrons of Nd are held in the core, so any band edge, level or trapping that they would bring is left out. Unless it is said below, a deep level stays put while those edges move, so its depth changes by that edge's shift.", "The level (+1/−1) takes more than one electron at once (negative U), and there the charge 0 lies 0.64 eV higher with its hole self-trapped (and its self-interaction taken out).", "At a charge of +1, it has 1 S at 1.36 Å. At a charge of −1, it has 3 Nd at 2.31 Å and 4 S at 2.59 to 2.73 Å.", "These further numbers aren't settled. The distortion that traps the hole costs 0.85 eV, so that its light would peak at 1.12 eV.", "With the Fermi level at the valence-band top, the formation energy is 2.38 eV at a charge of 0. By these runs that charge is never stable."]}, "run_times": {"this_property": ["Our DFT code, r²SCAN single point, 2 runs (4 atoms): 5 s (100 k-points) and 6 s (392 k-points) on 4 vCPUs (AMD EPYC).", "Our DFT code, r²SCAN single point with band energies, 3 runs (4 atoms): from 6 s (100 k-points, bands at 42 k-points) to 8 s (100 k-points, bands at 68 k-points) on 4 vCPUs (AMD EPYC), summing to 20 s.", "Our DFT code, HSE06 single point with band energies, 2 runs (4 atoms, 100 k-points): 2.1 min (bands at 1 k-point) and 2.5 min (bands at 3 k-points) on 16 vCPUs (AMD EPYC).", "Our DFT code, r²SCAN DFPT Γ-point phonons, permittivity and Born charges with their ground state (4 atoms, 196 k-points, 256-point k-mesh for the field's response in a reduced basis, 1,920-point k-mesh for the sum of the electric susceptibility): 4.1 min on 4 vCPUs (AMD EPYC).", "pydefect, finite-size charge corrections, 19 runs: 2 to 3 s each on 4 vCPUs (AMD EPYC), summing to 41 s.", "Its runs, timed or not, include those on the perfect crystal, and any on an element, but not those behind its hull of competing phases."]}}